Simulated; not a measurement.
{"step": "CH3C(CH3)N* → CH3C(CH2)N* + H*", "face": "Mo(110)", "about": "Part of a network of reactions for the thermal atomic layer deposition of Mo on itself. The slab was cut from the crystal at rev-vdW-DF2's lattice (a = 3.149 Å), and is 6.7 Å thick, with its lowest 50% of atoms held. In rev-vdW-DF2's tests of this slab with Cl, CO and an adatom, a finer k-mesh than the energies' moved an energy of adsorption by up to 0.03 eV (1.5%), a wider cell (where the site was the same) by 0.02 eV (0.8%), and more held layers by 0.02 eV (0.9%), where the percentages are of those energies' mean size. ", "method": "Plane-wave PAW DFT in our DFT code. rev-vdW-DF2 made the structures and vibrations, from starts that learned potentials proposed, and r²SCAN+rVV10, optB88-vdW and RPBE are single points on those structures. optB88-vdW is close kin to rev-vdW-DF2, so their agreement shows little, and RPBE has no dispersion, so it binds large fragments too weakly. A star marks what is adsorbed. Each fragment is alone in its cell on a clean face, where a film that grows is crowded and rough. Energies are electronic, with no zero-point energy unless they say so. The slab is Mo64, with its lowest 32 atoms held, in a cell of 1.12 nm² by 25 Å, with a dipole correction. Its k-mesh is 2×2 shifted for structures and 3×3 for energies, which are extrapolated from a Gaussian smearing of 0.2 eV. Each energy had a search for lower electronic states. rev-vdW-DF2's also tested for a magnet, and the other methods have spin only where it found one. Wavenumbers are with the slab held still, so by the reduced mass the stretch of a bond to one of its atoms is too low, by up to about half where that atom is much the lighter. Reactants and products are each at their lowest found, and apart, from runs that aren't among those timed here. Atoms count as bonded within 1.22 times the sum of their covalent radii plus 0.1 Å, and hollows of different stacking aren't told apart.", "search": "The learned potential PET-MAD began 18 scans and 40 guesses with the bonds half made, and refined the lowest, which it also tried at 24 other places. Another learned potential climbed from 32 copies of the lowest tops. DFT tried 3 of the lowest paths, and a lower one may exist. Moves between sites and conformers are taken to be faster than the step. One calculator jumped between all these structures, which is the likely cause of any warning on its trajectory's energy.", "known_errors": ["Against 15 barriers of small molecules on Ru, Rh, Ir and NiAl, derived from measurements (three are those of functionals that match molecular beams, one of them RPBE), the mean absolute error was 0.41 eV (46% of the mean size) in rev-vdW-DF2, 0.50 (55%) in r²SCAN+rVV10, 0.35 (39%) in optB88-vdW and 0.16 (18%) in RPBE. On average rev-vdW-DF2 put the 7 from the gas 0.56 eV (77%) too low, the 5 splittings on the surface 0.29 eV (31%) too low and the 3 recombinations 0.28 eV (22%) too high. In rev-vdW-DF2, 29 differences between them of over 0.2 eV (0.87 on average) were 58% off, and 86% had the right sign. So rev-vdW-DF2 missed our pass mark (0.2 eV and 25%, with differences under 50% off and 85% right in sign). RPBE met it. Trends between faces are barely tested. No measured case had a halogen, a precursor or a large ligand, or was on Mo or a silicide.", "A random 162 steps were searched again on PET-MAD alone, about three times as hard and from another seed. In rev-vdW-DF2 its top was over 0.1 eV lower (about 14% of a typical barrier) in 24, and that much higher in 11. Only 10 of the lower ones were converged saddles that lead to the products, and those were at most 0.5 eV lower.", "As a test of the program alone, VASP made r²SCAN+rVV10 single points on the same structures for 1099 steps of smaller fragments without spin. Its barriers differed from our DFT code's by a mean 0.004 eV (0.6% of their mean size), and by at most 0.03."], "outcome": "The top is a saddle that was converged on DFT's forces, with a negative curvature along its mode. DFT relaxations from its two sides gave the structures before and after it. Those could stop at 0.05 eV/Å, so either may be a shelf and no true minimum.", "top_above_the_reactants_eV": {"rev-vdW-DF2": 0.54, "r²SCAN+rVV10": 0.51, "optB88-vdW": 0.62, "RPBE": 0.67, "range": "0.16 eV, 27% of their mean size (0.11 eV without RPBE)"}, "reaction_energy_eV": {"rev-vdW-DF2": -0.66, "r²SCAN+rVV10": -0.76, "optB88-vdW": -0.56, "RPBE": -0.49, "range": "0.27 eV, 44% of their mean size (0.20 eV without RPBE)", "signs": "agree"}, "rates": {"about": "By transition-state theory, at kT/h over the highest in free energy of the top and the two sides, with no tunnelling, diffusion or count of equivalent paths. Where two fragments meet, a constant is per site, and is to be multiplied by both coverages. The adsorbate's atoms vibrate harmonically on a rigid slab, with imaginary modes and those under 50 cm⁻¹ raised to that, which understates the entropy of what is loosely bound.", "°C": [200, 300, 400], "forward": {"rev-vdW-DF2_zero_point_change_to_the_top_eV": -0.13, "rev-vdW-DF2_prefactor_over_the_top_at_300_°C_per_s": "3.1e+12", "log10_rate_constant_per_s": {"rev-vdW-DF2": [8.2, 8.9, 9.5], "r²SCAN+rVV10": [8.5, 9.2, 9.7], "optB88-vdW": [7.3, 8.2, 8.9], "RPBE": [6.7, 7.8, 8.5], "range": [1.8, 1.4, 1.2], "range_without_RPBE": [1.2, 1.0, 0.8]}}, "backward": {"rev-vdW-DF2_zero_point_change_to_the_top_eV": 0.0, "rev-vdW-DF2_prefactor_over_the_top_at_300_°C_per_s": "1.7e+13", "log10_rate_constant_per_s": {"rev-vdW-DF2": [0.5, 2.7, 4.3], "r²SCAN+rVV10": [-0.3, 2.1, 3.8], "optB88-vdW": [0.6, 2.9, 4.5], "RPBE": [0.9, 3.1, 4.6], "range": [1.2, 1.0, 0.8], "range_without_RPBE": [0.9, 0.8, 0.7]}}}, "in_rev-vdW-DF2": {"apart": {"CH3C(CH3)N*": "C to 1 Mo; N to 3 Mo", "CH3C(CH2)N*": "C to 2 Mo; H to 1 Mo; C to 1 Mo; N to 3 Mo", "H*": "H to 3 Mo"}, "along_the_path": {"before": {"eV_against_the_top_on_the_structures_mesh": -0.48, "parting_C6–H8_Å": 1.1, "bonded": "C to 1 Mo; N to 3 Mo"}, "top": {"eV_against_the_top_on_the_structures_mesh": 0.0, "parting_C6–H8_Å": 1.44, "bonded": "C to 1 Mo (×2); H to 2 Mo; N to 3 Mo"}, "after": {"eV_against_the_top_on_the_structures_mesh": -0.4, "parting_C6–H8_Å": 2.31, "bonded": "C to 1 Mo (×2); H to 3 Mo; N to 3 Mo"}}, "at_the_top": {"bonds_to_the_slab_Å": {"C5–Mo(s)": [2.23], "C6–Mo(s)": [2.46], "H8–Mo(s)": [1.94, 2.13], "N10–Mo(s)": [2.06, 2.08, 2.25]}, "own_bonds_Å": {"C1–C5": 1.5, "C5–C6": 1.46, "C5–N10": 1.39}, "bader_charge_e": -1.11, "bader_charges_e": {"C1": 0.03, "C5": 0.28, "C6": -0.12, "N10": -1.25}, "work_function_eV": {"clean": 4.84, "with_it": 4.19}, "d_band_centre_of_the_bonded_atoms_when_clean_eV": -0.21, "largest_move_of_a_slab_atom_Å": 0.18, "wavenumbers_cm-1": "849i 83 130 197 222 250 318 342 466 507 564 644 819 941 974 992 1031 1108 1240 1272 1348 1355 1389 1392 1428 2844 2921 2947 3024 3064", "structure_Å": "C1 0.00 0.00 3.07; H2 0.94 0.20 2.52; H3 0.01 0.66 3.96; H4 0.00 -1.05 3.40; C5 -1.20 0.30 2.22; C6 -2.49 -0.34 2.47; H7 -3.35 0.33 2.58; H8 -2.99 -1.13 1.37; H9 -2.47 -1.17 3.19; N10 -1.22 1.39 1.36; Mo(s) -1.61 -0.47 0.17; Mo(s) -4.42 -0.38 0.00; Mo(s) 0.20 2.14 0.07; Mo(s) -2.61 2.23 0.06"}}, "run_times": ["a search for a fragment's poses with the learned potential PET-MAD (74 atoms): 152 s on 16 vCPUs (AMD EPYC).", "a search for a step's saddles with the learned potential PET-MAD (74 atoms): 299 s on 16 vCPUs (AMD EPYC).", "rev-vdW-DF2 search for a saddle and its ends in our DFT code, with the learned potential PET-MAD choosing the steps, 2 runs (74 atoms): 412 to 686 s each on 16 vCPUs (AMD EPYC).", "rev-vdW-DF2 relaxation of a slab in our DFT code (64 atoms): 29 s on 16 vCPUs (AMD EPYC).", "rev-vdW-DF2 single point on a slab in our DFT code, with a search for lower electronic states, 3 runs (64 to 74 atoms): 20 to 281 s each on 16 vCPUs (AMD EPYC).", "r²SCAN+rVV10 single point on a slab in our DFT code, with a search for lower electronic states, 2 runs (64 to 74 atoms): 132 to 166 s each on 16 vCPUs (AMD EPYC).", "optB88-vdW single point on a slab in our DFT code, with a search for lower electronic states, 2 runs (64 to 74 atoms): 41 to 52 s each on 16 vCPUs (AMD EPYC).", "RPBE single point on a slab in our DFT code, with a search for lower electronic states, 2 runs (64 to 74 atoms): 38 to 45 s each on 16 vCPUs (AMD EPYC).", "searches for saddles and their ends with a learned potential, and not DFT (74 atoms): 20 s on one shared H100.", "rev-vdW-DF2 force constants of an adsorbate by finite differences in our DFT code, 2 runs (74 atoms): 357 to 387 s each on 16 vCPUs (AMD EPYC)."]}